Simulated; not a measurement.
{"formula": "ZnAu2O4", "space_group": "I4_1/a", "property": "band gap under pressure", "method": {"name": "r²SCAN, from cells of slightly less and more volume with the shape and atoms relaxed, at 0 K", "program": "dft", "known_error": "In our tests of r²SCAN on nine mostly stiff crystals without moments, the gap's dE/d ln V was on average 1.0 eV from the measured one and its dE/dP 7 meV per GPa, though a soft crystal's error per GPa can be many times that."}, "notes": ["The slopes leave out spin–orbit coupling, which can change them.", "The remaining notes are on the crystal's structure and ground state.", "The gap of an oxide of Zn, Cd, In or tetravalent Sn in r²SCAN is often half the real one."], "caution": "Some of these results are doubtful; see the notes after them.", "structure": {"origin_choice": 2, "cell": {"a": 5.663, "c": 10.441}, "sites": [["Au", "8c", 0, 0, 0], ["Zn", "4b", 0, 0.25, 0.625], ["O", "16f", 0.1947, 0.0571, 0.8411]], "relaxed_in": "r²SCAN", "starting_structure": "a guess, made by putting other elements into a structure that a learned potential had relaxed, and scaling its cell"}, "values": {"gap_slope_with_pressure_meV_per_GPa": 11.2, "gap_slope_with_log_volume_eV": -1.27, "least_direct_gap_slope_with_log_volume_eV": -1.27, "hydrostatic_bulk_modulus_GPa": 113}, "ground_state": {"method": "r²SCAN", "program": "dft", "energy_above_hull_meV_per_atom": 49, "band_gap_eV": 1.7, "band_gap_with_spin_orbit_eV": 1.66, "magnetic_order": "none"}, "notes_on_the_results": {"notes": ["With 2% less and more volume (steps of 0.02 in ln V), and the shape and atoms relaxed, the pressure changes by +2.39 and −2.14 GPa, which is a bulk modulus of 113 GPa. Each 1% of volume changes a by 0.27% and c by 0.46%.", "The r²SCAN gap changes by +24 meV when squeezed and by −27 meV when stretched, so dE/d ln V is −1.27 eV and dE/dP is 11.2 meV per GPa.", "The gap stays direct, so the least direct gap has nearly the same slope.", "Its elastic constants didn't settle whether the structure is mechanically stable, and these results are for it with its symmetry kept.", "The remaining notes are on the crystal's structure and ground state.", "The crystal lies 49 meV per atom above another structure of this formula, one from our own calculations in space group C2/m."]}, "run_times": {"this_property": ["r²SCAN relaxation in a fixed cell, 5 runs (14 atoms, 245 k-points): from 8 s (1 step) to 14 s (4 steps) on 16 vCPUs (AMD EPYC), summing to 54 s.", "r²SCAN single point with band energies, 3 runs (14 atoms, 4×4×4 k-mesh): from 11 s (bands at 46 k-points) to 15 s (bands at 45 k-points) on 4 vCPUs (AMD EPYC), summing to 41 s.", "Together these used 17 vCPU-minutes."]}}